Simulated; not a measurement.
{"material": "amorphous Ge₄₀As₁₇Se₄₃", "nominal_atomic_percent": {"As": 17.0, "Ge": 40.0, "Se": 43.0}, "how_its_cells_were_made": "A learned potential (a NEP) cooled 6 melts of about 100 atoms (starting temperature 1200 K) at 0.7 K/ps, under 0.3 GPa, and another, PET-MAD, annealed them. VASP, in r²SCAN+rVV10 without spin, then relaxed each glass's atoms and volume at 0 K. The melts were cooled under a load, which was chosen to bring six trial glasses near their measured densities. So fast a quench leaves more disorder than a real glass has, and the composition may really crystallise or unmix.", "cell": "Number 6 of 6. One cell's values scatter about the glass's.", "atoms_in_the_cell": {"As": 18, "Ge": 41, "Se": 44}, "structure": {"method": "A learned potential's quench, last relaxed in r²SCAN+rVV10 by our DFT code.", "cubic_cell_side_angstrom": 14.063, "positions_angstrom": {"As": [[4.82, 10.97, 9.79], [6.75, 6.89, 13.79], [13.52, 2.07, 4.79], [13.86, 9.48, 10.17], [6.96, 8.72, 12.05], [5.92, 7.24, 10.37], [7.2, 4.1, 11.61], [4.92, 0.18, 7.58], [8.55, 11.86, 2.66], [2.46, 0.28, 7.3], [2.84, 12.28, 10.57], [2.57, 8.29, 8.34], [2.63, 8.68, 12.53], [5.36, 5.63, 12.17], [12.07, 12.68, 12.37], [10.93, 4.27, 10.26], [12.74, 4.47, 11.85], [1.63, 12.24, 8.41]], "Ge": [[7.88, 13.24, 8.25], [10.56, 9.97, 5.28], [4.79, 7.7, 1.03], [5.73, 13.61, 4.34], [1.38, 10.6, 11.66], [3.85, 4.2, 1.42], [13.06, 12.96, 6.61], [0.09, 1.49, 12.09], [11.22, 7.2, 3.3], [3.6, 7.46, 4.6], [0.39, 4.12, 10.11], [0.18, 11.96, 13.34], [13.0, 3.98, 3.34], [5.68, 1.66, 5.68], [2.06, 5.44, 4.44], [6.81, 2.99, 13.72], [3.96, 8.72, 10.39], [11.86, 10.7, 10.92], [11.64, 6.54, 9.53], [9.34, 1.23, 10.61], [7.84, 2.31, 8.68], [12.4, 10.6, 2.02], [0.15, 0.76, 1.97], [5.03, 0.32, 10.89], [7.49, 13.69, 13.69], [4.36, 7.34, 6.93], [10.59, 11.36, 8.84], [11.79, 2.78, 13.46], [4.93, 1.59, 13.04], [9.08, 7.64, 11.43], [3.36, 10.56, 7.85], [13.37, 7.26, 11.32], [13.79, 4.46, 7.69], [10.05, 4.93, 5.68], [3.72, 10.96, 5.49], [6.92, 5.54, 6.79], [2.54, 13.07, 5.17], [11.55, 8.92, 0.37], [10.96, 12.46, 2.83], [9.4, 5.19, 11.98], [11.04, 1.49, 4.1]], "Se": [[8.34, 4.67, 8.51], [5.99, 11.27, 4.91], [8.7, 1.62, 0.11], [12.8, 6.62, 7.45], [13.31, 13.76, 10.63], [8.08, 1.29, 6.49], [3.05, 2.88, 13.67], [1.74, 2.2, 10.35], [9.67, 8.17, 1.54], [13.98, 6.16, 3.66], [7.49, 13.61, 11.21], [9.74, 7.6, 5.27], [6.22, 4.28, 1.58], [5.59, 7.64, 3.27], [10.67, 4.4, 3.2], [9.8, 8.01, 9.18], [6.7, 7.92, 6.85], [10.32, 13.83, 8.67], [4.02, 9.8, 0.11], [10.34, 9.56, 12.45], [2.85, 6.31, 0.94], [3.59, 13.84, 3.18], [7.74, 4.64, 4.81], [10.97, 13.17, 5.15], [0.33, 12.45, 4.62], [4.7, 5.01, 7.39], [2.31, 9.43, 4.29], [12.72, 9.36, 4.02], [11.66, 0.41, 1.71], [8.49, 10.84, 7.92], [8.55, 11.68, 0.23], [0.55, 11.13, 1.47], [10.26, 4.79, 0.04], [1.32, 14.04, 13.75], [12.38, 2.67, 6.84], [7.72, 14.04, 3.05], [5.37, 2.09, 9.15], [13.75, 3.19, 1.13], [2.95, 3.44, 3.49], [13.38, 7.56, 13.8], [5.22, 13.61, 0.24], [1.82, 4.36, 6.64], [12.21, 10.52, 7.24], [1.43, 6.19, 10.77]]}}, "density": {"method": "The volume that VASP's r²SCAN+rVV10 gave after the learned potential's quench.", "known_error": "It was about 4% under the measured density in 32 chalcogenide glasses and films.", "g_per_cm3": 4.66}, "thermal_conductivity": {"method": "Calculated by the harmonic theory of Allen and Feldman, in r²SCAN+rVV10 without spin, by our plane-wave PAW DFT code. That relaxed the cell's atoms again at its volume, to 0.003 eV/Å, and found its force constants by perturbation theory, at 300 eV and Γ. They were interpolated to 4×4×4 wavevectors, with the long-ranged forces of the Born charges. A mode's diffusivity sums its couplings to the others by the heat flux, and we gave that sum's delta function a Gaussian's standard deviation of 0.43 meV, which is four spacings of the lower half of the modes. The modes have Bose–Einstein statistics, and the structure is frozen at every temperature. Anharmonicity, the long free paths of sound waves, any electrons' heat and a film's interfaces are left out.", "known_error": "It usually reads low, and it failed its check on changes. For about 35 chalcogenide glasses and films at room temperature, it gave a median of about 0.75 of the measured value, and 0.6 to 1.15 for eight in ten. Most bulk selenides read about 0.7, as did Ge₂Sb₂Te₅, the best-measured film, while one laboratory's films and two Te-rich glasses mostly read high. It followed the changes among bulk Ge–Ga–Se glasses, but among like tellurides it did worse than assuming none. Other temperatures are unchecked, and many such glasses soften or crystallise below 600 K.", "at_300_k_w_per_m_k": 0.188, "along_x_y_and_z_at_300_k_w_per_m_k": [0.174, 0.186, 0.206], "by_temperature_w_per_m_k": {"100 K": 0.165, "150 K": 0.178, "200 K": 0.184, "250 K": 0.187, "300 K": 0.188, "400 K": 0.19, "500 K": 0.191, "600 K": 0.191}}, "dielectric_response": {"method": "Perturbation theory in r²SCAN+rVV10 by our DFT code, on one shifted k-point, with the ions' part from the harmonic modes at Γ. One soft mode can dominate that part in a cell.", "known_error": "These weren't checked against measurements, and defect levels in a quenched cell's gap can inflate them. In 99 chalcogenide cells the electronic constant was a median 6% above that of a method in VASP, and the static one 9%. In this cell, the program warned that the k-points may be too few for this response.", "electronic_dielectric_constant": 9.68, "static_dielectric_constant": 14.2, "mean_born_charges_e": {"As": -0.26, "Ge": 1.94, "Se": -1.7}}, "run_times": ["r²SCAN+rVV10 relaxation, perturbation theory with a field and Allen–Feldman sums in our DFT code (103 atoms): 1,149 s on 16 vCPUs (AMD EPYC)."]}